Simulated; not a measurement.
{"formula": "Ba2Pt3InSn4", "space_group": "P-4m2", "property": "Bader charges", "method": {"name": "r²SCAN, with Bader's analysis of the density", "program": "our DFT code", "known_error": "In our tests on over 100 crystals, our DFT code's and VASP's mean charges of an element differed by 0.01 e in the median, and by about 0.3 e at most, in perchlorates, where our DFT code's match a calculation with all the electrons."}, "notes": ["Sites are numbered by element in the order of the structure's list, and are given only where an element's atoms differ by 0.05 e or more.", "A Bader charge is not an oxidation state: in a salt it's usually smaller, and in an alloy it also counts how the atoms share the space.", "Our own script averages the atoms' charges, and gives any maximum of the density on a bond between two like atoms of a non-metal or metalloid to those atoms.", "Electrons between the atoms, as in an electride, count as an atom's unless the density has a maximum there.", "The values leave out spin–orbit coupling."], "structure": {"cell": {"a": 4.763, "c": 11.148}, "sites": [["Ba", "2g", 0, 0.5, 0.2519], ["Pt", "1a", 0, 0, 0], ["Pt", "2g", 0, 0.5, 0.6165], ["In", "1b", 0.5, 0.5, 0], ["Sn", "1c", 0.5, 0.5, 0.5], ["Sn", "1d", 0, 0, 0.5], ["Sn", "2g", 0, 0.5, 0.8579]], "relaxed_in": "r²SCAN", "starting_structure": "a calculated one from the Alexandria database"}, "values": {"mean_charges_e": {"Ba": 1.28, "Pt": -1.28, "In": 0.11, "Sn": 0.29}, "charges_of_unlike_sites_e": {"Pt1": -1.14, "Pt2": -1.35, "Sn1": 0.53, "Sn2": 0.51, "Sn3": 0.07}, "mean_basin_volumes_Å3": {"Ba": 26.1, "Pt": 28.1, "In": 23.5, "Sn": 23.2}}, "ground_state": {"method": "r²SCAN", "program": "our DFT code", "energy_above_hull_meV_per_atom": 27, "magnetic_order": "none"}, "run_times": {"this_property": ["Our DFT code, r²SCAN single point with Bader charges (10 atoms, 384 k-points): 49 s on 4 vCPUs (AMD EPYC)."]}}